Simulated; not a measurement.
{"formula": "Zn3BeSe4", "space_group": "I-42m", "property": "point defect", "of": {"defect": "Li on Be's site"}, "method": {"name": "DD-RSH-CAM supercell at one k-point, with the atoms held where r²SCAN left them after a search in PBEsol, and corrected for its size", "program": "VASP 6.6.1, with our DFT code for the band gap and the permittivities, and pydefect 0.10.1 for the correction", "known_error": "Four deep acceptors' levels were 0.4 to 1.2 eV deeper than measured."}, "notes": ["Charges from +1 to −1 were calculated, in a supercell of 48 atoms whose images lie 10.4 Å apart. There, at one mean-value k-point, away from Γ, VASP relaxed eight defect structures with PBEsol, and then, with r²SCAN, the best at each charge that the defect held. A relaxation stops, often at its first step in the second functional, once it is predicted to gain under 4 meV more in the first or 8 meV in the second, and that gain is counted. One that runs out of steps may have up to 50 meV left. The size correction (after Kumagai and Oba) uses a static permittivity of 9.0 to 9.1 by axis.", "The remaining notes are on the crystal's structure and ground state.", "The gap in r²SCAN is typically 20 to 30% too narrow, by our tests."], "caution": "Some of these results are doubtful; see the notes after them.", "structure": {"cell": {"a": 5.542, "c": 11.049}, "sites": [["Zn", "2a", 0, 0, 0], ["Zn", "4d", 0, 0.5, 0.25], ["Be", "2b", 0, 0, 0.5], ["Se", "8i", 0.2342, 0.2342, 0.3815]], "relaxed_in": "r²SCAN", "starting_structure": "a calculated one from the Alexandria database"}, "values": {"stable_charges": null, "transition_levels": null}, "ground_state": {"method": "r²SCAN", "program": "our DFT code", "energy_above_hull_meV_per_atom": 10, "magnetic_order": "none"}, "notes_on_the_results": {"notes": ["VASP then ran DD-RSH-CAM on two of the defect's structures and on the perfect cell, with the atoms held. Those are the states that were stable in r²SCAN or might become so, and the hybrid hasn't tested any other charge. The valence-band top is the perfect cell's highest level, moved by r²SCAN's step from its k-point to the true top, and the gap of 3.6 eV is DD-RSH-CAM's by our DFT code. DD-RSH-CAM's share of exact exchange falls from 100% at short range to 16% at long range, which is the inverse of the crystal's electronic permittivity, and is half way between at 0.4 Å.", "Its levels in DD-RSH-CAM aren't settled, since at a charge of 0 a carrier has a wide orbital, which in so small a cell gains up to 0.3 eV too much by exchange with itself.", "Counting from the valence-band top, the study from r²SCAN's energies, in HSE06's gap of 3.0 eV, has (0/−1) at 0.19 eV. That puts (0/−1) 2.79 eV below HSE06's conduction-band bottom.", "These further numbers aren't settled. By DD-RSH-CAM's own states, at 0 and −1, (0/−1) lies 0.48 eV above the valence-band top. The energy of so spread a hole depends on the cell. At its one k-point, the perfect crystal's highest filled level lies 0.12 eV below the valence-band top, and the hole gains up to 0.29 eV by exchange with itself."]}, "run_times": {"this_property": ["Our DFT code, r²SCAN DFPT permittivity and Born charges with their ground state (8 atoms, 5×5×5 k-mesh, further k-points of its own for the field's response): 10 s on 16 vCPUs (AMD EPYC).", "Our DFT code, RPA@r²SCAN dielectric matrix at one q-point with its ground state (8 atoms, 4 k-points, 708 empty bands, 150 eV screening cutoff): 11 s on 16 vCPUs (AMD EPYC).", "Our DFT code, DD-RSH-CAM single point (8 atoms, 75 k-points): 39 s on 16 vCPUs (AMD EPYC).", "Our DFT code, r²SCAN single point (8 atoms, 75 k-points): 7 s on 4 vCPUs (AMD EPYC).", "Our DFT code, HSE06 single point (8 atoms, 75 k-points): 23 s on 16 vCPUs (AMD EPYC).", "Our DFT code, r²SCAN single point with band energies (8 atoms, 147 k-points, bands at 4 k-points): 8 s on 4 vCPUs (AMD EPYC).", "Our DFT code, r²SCAN DFPT Γ-point phonons, permittivity and Born charges with their ground state (8 atoms, 5×5×5 k-mesh, further k-points of its own for the field's response): 26 s on 16 vCPUs (AMD EPYC).", "pydefect, finite-size charge corrections, 8 runs: 1 to 3 s each on 4 vCPUs (AMD EPYC), summing to 16 s.", "Its runs, timed or not, include those on the perfect crystal, and the semilocal search for the defect's structures."]}}